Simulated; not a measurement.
{"material": "amorphous Zn₄₆In₃₅Ga₁₉ oxide", "nominal_atomic_percent": {"Ga": 8.37, "In": 15.42, "O": 55.95, "Zn": 20.26}, "how_its_cells_were_made": "The learned potential PET-MAD-S 1.6 cooled 6 melts of about 101 atoms (starting temperature 3000 to 3800 K) at 66 to 250 K/ps, with its pressure corrected to DFT's, to 45% of their starting temperature, and then to 300 K in a few ps. VASP, in r²SCAN+rVV10 without spin, then relaxed each glass's atoms and volume at 0 K. Springs kept the hot anions from pairing. So fast a quench leaves more disorder than a real glass has, and the composition may really crystallise or unmix.", "cell": "Number 5 of 6. One cell's values scatter about the glass's.", "atoms_in_the_cell": {"Ga": 8, "In": 16, "O": 57, "Zn": 21}, "structure": {"method": "A learned potential's quench, last relaxed in r²SCAN+rVV10 by our DFT code.", "cubic_cell_side_angstrom": 10.868, "positions_angstrom": {"Ga": [[7.95, 2.64, 7.35], [9.4, 0.43, 6.1], [6.09, 6.21, 10.42], [3.95, 7.09, 8.21], [0.86, 1.95, 4.79], [3.47, 1.91, 1.38], [3.61, 2.03, 6.61], [1.18, 1.25, 10.47]], "In": [[6.26, 10.42, 7.09], [5.53, 10.49, 1.68], [5.77, 6.97, 2.4], [3.38, 10.49, 9.41], [7.32, 7.39, 7.53], [10.02, 6.99, 3.1], [2.22, 7.41, 3.71], [1.13, 7.19, 8.72], [10.05, 9.99, 8.96], [7.4, 9.33, 4.16], [5.86, 4.38, 8.12], [2.71, 10.0, 6.22], [5.82, 3.61, 1.23], [8.36, 1.75, 3.53], [0.3, 5.5, 0.3], [2.99, 3.78, 9.58]], "O": [[5.3, 6.47, 7.14], [7.22, 10.74, 0.36], [6.95, 2.64, 8.9], [4.02, 3.39, 7.8], [5.73, 8.89, 3.01], [7.82, 9.27, 8.39], [6.45, 8.65, 5.94], [2.08, 4.49, 0.39], [5.45, 10.63, 8.99], [9.15, 5.19, 3.78], [9.21, 9.87, 5.05], [9.97, 3.67, 0.75], [6.68, 7.87, 0.38], [1.53, 7.39, 10.76], [5.37, 1.67, 0.82], [3.96, 9.7, 0.45], [4.47, 2.74, 5.11], [10.07, 1.05, 10.28], [3.99, 3.55, 2.3], [9.61, 3.19, 7.87], [1.4, 0.18, 4.67], [3.68, 6.81, 2.12], [1.79, 2.81, 6.18], [5.96, 5.92, 4.24], [2.59, 0.71, 7.63], [10.6, 5.71, 9.17], [3.15, 1.68, 10.36], [3.93, 0.63, 2.76], [10.81, 8.47, 7.7], [7.08, 3.96, 6.41], [7.19, 5.88, 8.99], [9.84, 0.7, 2.49], [0.3, 8.0, 4.53], [3.03, 8.69, 8.0], [9.49, 6.36, 1.17], [1.02, 5.9, 2.75], [3.4, 8.54, 4.97], [8.71, 6.41, 6.4], [6.76, 0.45, 3.61], [8.71, 8.56, 2.73], [7.69, 0.97, 6.58], [5.06, 4.48, 10.2], [10.56, 0.42, 7.44], [2.62, 5.77, 8.17], [0.87, 3.17, 3.47], [1.6, 1.33, 1.47], [6.68, 5.49, 1.24], [1.03, 2.79, 9.36], [0.38, 5.48, 6.1], [4.58, 0.3, 6.05], [9.82, 1.93, 5.08], [4.6, 7.22, 9.89], [9.78, 9.21, 0.01], [1.32, 10.31, 9.94], [7.45, 3.24, 2.52], [1.23, 9.14, 2.42], [3.2, 5.74, 4.89]], "Zn": [[9.09, 0.08, 0.82], [3.39, 7.84, 0.46], [10.37, 7.44, 6.14], [0.19, 4.73, 4.33], [7.68, 5.24, 5.07], [10.6, 9.85, 3.65], [0.02, 2.42, 1.91], [6.61, 9.31, 9.98], [9.87, 2.99, 9.79], [2.72, 5.01, 2.1], [0.81, 9.09, 0.56], [4.54, 4.43, 4.35], [4.81, 7.21, 5.36], [0.77, 1.98, 7.66], [9.88, 5.07, 7.49], [2.22, 10.7, 2.81], [6.33, 1.28, 10.03], [8.6, 4.68, 1.86], [2.23, 4.91, 6.38], [8.53, 7.99, 0.78], [5.07, 1.15, 4.3]]}}, "density": {"method": "The volume that VASP's r²SCAN+rVV10 gave after the learned potential's quench.", "known_error": "It was 4% from the measured density (root mean square) in 45 oxide glasses and dense films.", "g_per_cm3": 6.05}, "thermal_conductivity": {"method": "Calculated by the harmonic theory of Allen and Feldman, in r²SCAN+rVV10 without spin, by our plane-wave PAW DFT code. That relaxed the cell's atoms again at its volume, to 0.003 eV/Å, and found its force constants by perturbation theory, at 500 eV and Γ. They were interpolated to 4×4×4 wavevectors, with the long-ranged forces of the Born charges. A mode's diffusivity sums its couplings to the others by the heat flux, and we gave that sum's delta function a Gaussian's standard deviation of 0.96 meV, which is four spacings of the lower half of the modes. The modes have Bose–Einstein statistics, and the structure is frozen at every temperature. Anharmonicity, the long free paths of sound waves, any electrons' heat and a film's interfaces are left out.", "known_error": "It usually reads low, and it failed its check on films. For about 55 bulk oxide glasses at room temperature, it gave a median 0.8 of the measured value, and 0.65 to 1.1 for eight in ten. About a quarter of those were measured as diffusivities, which we multiplied by our own heat capacities. For 19 oxide and nitride films the median was 0.8 too, but that range was 0.5 to 1.6, and it predicted the changes between one laboratory's films no better than assuming none. In–Zn and In–Ga–Zn oxides read 0.45 to 0.75, and no oxide of Hf or Zr could be checked. Other temperatures are nearly unchecked, and the cold values can be much lower still, as Si₃N₄'s was at 100 K.", "at_300_k_w_per_m_k": 0.74, "along_x_y_and_z_at_300_k_w_per_m_k": [0.743, 0.743, 0.735], "by_temperature_w_per_m_k": {"100 K": 0.441, "150 K": 0.564, "200 K": 0.646, "250 K": 0.702, "300 K": 0.74, "400 K": 0.786, "500 K": 0.811, "600 K": 0.826}}, "dielectric_response": {"method": "Perturbation theory in r²SCAN+rVV10 by our DFT code, on a shifted 2×2×2 mesh, with the ions' part from the harmonic modes at Γ. One soft mode can dominate that part in a cell.", "known_error": "These weren't themselves checked against measurements. In 356 oxide cells both constants were a median 2% above those of a method in VASP, whose static constant erred by about 25% against measured oxides. That one was 1.6 to 1.8 times too high for five of nine films with much La or Zr, and only 0.4 to 0.6 of the four highest measured constants, those of Nb₂O₅, SrTa₂O₆, LaLuO₃ and a bismuth borate.", "electronic_dielectric_constant": 4.27, "static_dielectric_constant": 23.3, "mean_born_charges_e": {"Ga": 2.84, "In": 3.17, "O": -2.08, "Zn": 2.14}}, "notes_on_the_results": {"remarks": ["1 of the 6 melts showed Bragg peaks at first, and ended amorphous only when cooled again, faster."]}, "run_times": ["r²SCAN+rVV10 relaxation, perturbation theory with a field and Allen–Feldman sums in our DFT code (102 atoms): 877 s on 16 vCPUs (AMD EPYC)."]}